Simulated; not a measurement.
{"formula": "CoNiCu", "space_group": "P4/nmm", "property": "orbital make-up of the electronic states", "method": {"name": "r²SCAN, with Löwdin's projections of the states", "program": "our DFT code", "known_error": "In our tests on 61 crystals, our DFT code and VASP agreed within 0.05 eV on a centre and 1 point on a share nine times in ten, but another choice of orbitals often changes a share by 10 to 60% of itself, and typically moves a centre by 0.1 eV, or by 0.3 for an early metal's d and 0.7 for a metal's p."}, "notes": ["Our DFT code projects the states on free atoms' orbitals, made orthogonal by Löwdin's method, and our own script averages over energy, so counts and shares are approximate.", "A shell's centre is the mean energy of the middle 80% of its filled states, over all its element's atoms, and its marks are the means around their 10% and 90% points. Its count includes its share of the bonds, so a formally empty shell has one too.", "Energies are from the Fermi level, and states are counted down to −12 eV. A shell may have gaps between its marks, so its centre is a mean and needn't be a level. Weight in a distant band can pull a mark far out, and the centre too.", "Densities of states are of both spins, and are converged to about 5%, except beside narrow peaks and in dips. Those at the Fermi level are averaged over about 0.1 eV, so beside a steep edge they take in its tail.", "The rest of the states lies in shells that aren't named, such as most elements' outer s, or in no orbital, as between the atoms. Most metals' empty p shells aren't projected on, so their neighbours' counts and shares take in part of that weight.", "The remaining notes are on the crystal's structure and ground state.", "r²SCAN puts the magnetic metals Cr, Fe and Co too low in energy beside many of their compounds, so one that has been made can seem unstable, most of all where that element is among its competing phases.", "r²SCAN can give a metal moments that are too large, or that the real one lacks, and can choose the wrong order."], "caution": "The crystal's structure or ground state is in some doubt; see the notes after the results.", "values": {"filled_shells": {"Co 3d": {"electrons_per_atom": 7.7, "centre_eV": -2.96, "lower_mark_eV": -5.1, "upper_mark_eV": -0.9}, "Ni 3d": {"electrons_per_atom": 8.9, "centre_eV": -2.03, "lower_mark_eV": -4.1, "upper_mark_eV": -0.6}, "Cu 3d": {"electrons_per_atom": 9.8, "centre_eV": -2.97, "lower_mark_eV": -4.5, "upper_mark_eV": -1.5}}, "states_at_the_fermi_level_per_eV_per_atom": 0.65, "mean_states_per_eV_per_atom_in_ranges_from_the_fermi_level": {"−1.5 to 0 eV": 1.49, "−0.3 to 0 eV": 0.86, "0 to 0.3 eV": 0.56, "0 to 1.5 eV": 0.7}, "shares_at_the_fermi_level_percent": {"Ni 3d": 37, "Co 3d": 37, "Cu 3d": 8, "the rest": 18}, "states_at_the_fermi_level_per_eV_per_atom_of_its_element": {"Co 3d": 0.72, "Ni 3d": 0.72, "Cu 3d": 0.15}}, "structure": {"origin_choice": 2, "cell": {"a": 2.495, "c": 10.472}, "sites": [["Co", "2c", 0.25, 0.25, 0.0824], ["Ni", "2c", 0.25, 0.25, 0.7562], ["Cu", "2c", 0.25, 0.25, 0.4138]], "relaxed_in": "r²SCAN", "starting_structure": "a calculated one from the Alexandria database"}, "ground_state": {"method": "r²SCAN", "program": "our DFT code", "energy_above_hull_meV_per_atom": 36, "magnetic_order": "ferromagnetic", "kind_of_order_is_decided_in_this_method": false}, "notes_on_the_results": {"notes": ["Within 1.5 eV of the Fermi level the density of states, per eV and atom and averaged over about 0.1 eV, is highest (2.95) at −1.25 eV. Within 1.5 eV of the Fermi level it is lowest (0.38) at the upper end of that range.", "The remaining notes are on the crystal's structure and ground state.", "The magnetic order is undecided, since the lowest states are too close to rank with confidence."]}, "run_times": {"this_property": ["Our DFT code, r²SCAN single point with density of states (6 atoms, 784 k-points, 4,732-point k-mesh for the density of states, spin-polarised): 25 s on 16 vCPUs (AMD EPYC)."]}}